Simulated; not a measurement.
{"formula": "RbK2TbV2O8", "space_group": "P-3m1", "property": "refractive index and optical absorption", "method": {"name": "r²SCAN by independent particles, moved to HSE06's gap, without excitons, local fields, phonons or spin–orbit coupling", "program": "our DFT code"}, "notes": ["The 4f electrons of Tb are held in the core, so every transition from or to them is missing, and the real crystal can absorb light below these onsets.", "The onsets share the error of HSE06's gap. In our tests on 35 oxides of early transition metals to which it gave over 4 eV, HSE06's gap was always wider than the measured one, mostly an edge of absorption, by 1.0 eV on average.", "Coordinates of k are in the reciprocal axes of the conventional cell.", "The remaining notes are on the crystal's structure and ground state.", "Tb is calculated as trivalent, with its 4f electrons held in the core, so their moment and levels are left out. Its PAW file is pslibrary's, regenerated with an added f projector that was set by agreement with VASP.", "The gap in r²SCAN is usually too narrow, but the 4f levels that are left out, above all Pr's and Tb's, can really lie inside a wide gap, and make the real one narrower still."], "structure": {"cell": {"a": 5.954, "c": 7.637}, "sites": [["Rb", "1a", 0, 0, 0], ["K", "2d", "1/3", "2/3", 0.3112], ["Tb", "1b", 0, 0, 0.5], ["V", "2d", "1/3", "2/3", 0.7561], ["O", "2d", "1/3", "2/3", 0.9719], ["O", "6i", 0.176, 0.824, 0.6759]], "relaxed_in": "r²SCAN", "starting_structure": "a measured one from the Crystallography Open Database"}, "values": {"refractive_index_at_long_wavelengths": 1.82, "electronic_permittivity": 3.32, "refractive_index_at_589_nm": 1.86, "refractive_index_at_589_nm_by_polarisation": {"across c": 1.84, "along c": 1.91}, "birefringence_at_long_wavelengths": 0.066, "birefringence_at_589_nm": 0.07, "abbe_number": 30, "onset_of_direct_absorption_at_1_per_μm_eV": 5.1, "onset_above_band_gap_eV": 0.12, "onset_of_direct_absorption_at_10_per_μm_eV": 5.39, "direct_absorption_at_589_nm_per_μm": 0, "efficiency_of_an_ideal_solar_cell_0.5_μm_thick_by_direct_absorption_percent": 0.0}, "ground_state": {"method": "r²SCAN", "program": "our DFT code", "energy_above_hull_meV_per_atom": 0, "magnetic_order_without_4f_moments": "none"}, "notes_on_the_results": {"notes": ["Every transition is moved up by 1.19 eV, which makes the least direct gap 5.10 eV, as in HSE06. The band gap in HSE06 is 4.98 eV, and without phonons nothing is absorbed between the two.", "The transition across r²SCAN's least direct gap, at a point near k = (0.06, 0, 0.11), is weak: its Kane energy 2|p|²/m is 0.35 eV, as a mean over polarisations (0.18 across c and 0.70 along c). That is summed over the 2 transitions within about 0.03 eV of the lowest. The first transition at that point whose mean Kane energy is 1 eV or more lies 0.33 eV higher.", "Up to 12 eV, the mean ε₂, smoothed, has 5 peaks, of which the lowest in energy and the most prominent are 3.9 at 5.7 eV, 4.7 at 7.1 eV, 4.5 at 8.3 eV and 4.5 at 9.4 eV."], "on_the_method": {"known_error": "We have no test with 4f electrons held in the core, and in our tests on 54 other crystals with direct gaps over 1.2 eV, it missed the refractive index measured below the gap by 3% on average."}}, "run_times": {"this_property": ["Our DFT code, HSE06 single point with band energies (14 atoms, 36 k-points, bands at 4 k-points): 53 s on 16 vCPUs (AMD EPYC).", "Our DFT code, r²SCAN single point with independent-particle optics, 2 runs (14 atoms, 100 k-points): 11 s (1 k-point for the optics, 42 empty bands) and 6.0 min (63 empty bands) on 4 vCPUs (AMD EPYC).", "Together these used 39 vCPU-minutes."]}}